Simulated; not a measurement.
{"formula": "Ti4Ru5In", "space_group": "P4/mmm", "property": "orbital make-up of the electronic states", "method": {"name": "r²SCAN, with Löwdin's projections of the states", "program": "our DFT code", "known_error": "In our tests on 61 crystals, our DFT code and VASP agreed within 0.05 eV on a centre and 1 point on a share nine times in ten, but another choice of orbitals often changes a share by 10 to 60% of itself, and typically moves a centre by 0.1 eV, or by 0.3 for an early metal's d and 0.7 for a metal's p."}, "notes": ["Our DFT code projects the states on free atoms' orbitals, made orthogonal by Löwdin's method, and our own script averages over energy, so counts and shares are approximate.", "A shell's centre is the mean energy of the middle 80% of its filled states, over all its element's atoms, and its marks are the means around their 10% and 90% points. Its count includes its share of the bonds, so a formally empty shell has one too.", "Energies are from the Fermi level, and states are counted down to −12 eV, or −17 for Ti 3d, In 5s and In 5p. A shell may have gaps between its marks, so its centre is a mean and needn't be a level. Weight in a distant band can pull a mark far out, and the centre too.", "Densities of states are of both spins, and are converged to about 5%, except beside narrow peaks and in dips. Those at the Fermi level are averaged over about 0.1 eV, so beside a steep edge they take in its tail.", "The rest of the states lies in shells that aren't named, such as most elements' outer s, or in no orbital, as between the atoms. Most metals' empty p shells aren't projected on, so their neighbours' counts and shares take in part of that weight.", "These states are calculated without spin–orbit coupling, which would split In 5p."], "values": {"filled_shells": {"Ti 3d": {"electrons_per_atom": 2.7, "centre_eV": -2.41, "lower_mark_eV": -4.1, "upper_mark_eV": -0.7}, "Ru 4d": {"electrons_per_atom": 7.4, "centre_eV": -2.51, "lower_mark_eV": -4.1, "upper_mark_eV": -1.0}, "In 5s": {"electrons_per_atom": 1.0, "centre_eV": -6.6, "lower_mark_eV": -9.0, "upper_mark_eV": -2.6}, "In 5p": {"electrons_per_atom": 2.2, "centre_eV": -3.64, "lower_mark_eV": -7.2, "upper_mark_eV": -0.9}}, "states_at_the_fermi_level_per_eV_per_atom": 0.23, "mean_states_per_eV_per_atom_in_ranges_from_the_fermi_level": {"−1.5 to 0 eV": 0.91, "−0.3 to 0 eV": 0.33, "0 to 0.3 eV": 0.18, "0 to 1.5 eV": 0.65}, "shares_at_the_fermi_level_percent": {"Ru 4d": 36, "Ti 3d": 29, "In 5p": 7, "the rest": 28}, "states_at_the_fermi_level_per_eV_per_atom_of_its_element": {"Ti 3d": 0.17, "Ru 4d": 0.16, "In 5s": 0.006, "In 5p": 0.16}}, "structure": {"cell": {"a": 3.084, "c": 15.596}, "sites": [["Ti", "2g", 0, 0, 0.0992], ["Ti", "2g", 0, 0, 0.2974], ["Ru", "1c", 0.5, 0.5, 0], ["Ru", "2h", 0.5, 0.5, 0.194], ["Ru", "2h", 0.5, 0.5, 0.386], ["In", "1b", 0, 0, 0.5]], "relaxed_in": "r²SCAN", "starting_structure": "a calculated one from the Alexandria database"}, "ground_state": {"method": "r²SCAN", "program": "our DFT code", "energy_above_hull_meV_per_atom": 0, "magnetic_order": "none"}, "notes_on_the_results": {"notes": ["Within 1.5 eV of the Fermi level the density of states, per eV and atom and averaged over about 0.1 eV, is highest (2.21) at +1.40 eV. Within 1.5 eV of the Fermi level it is lowest (0.16) at +0.25 eV."]}, "run_times": {"this_property": ["Our DFT code, r²SCAN single point with density of states (10 atoms, 432 k-points, 2,205-point k-mesh for the density of states): 18 s on 16 vCPUs (AMD EPYC)."]}}